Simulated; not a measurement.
{"formula": "ScPd2Sn2", "space_group": "Pmmn", "property": "relaxed structure and formation energy", "method": {"name": "r²SCAN", "program": "dft", "known_error": "On alloys and other crystals with few anions or none in our tests, it missed measured formation enthalpies by 0.05 eV per atom and volumes by 1.5% on average. Its competing phases and elements may have used any of our builds. Put on one zero, their energies agreed within 0.13 meV per atom in nine of ten, but about one magnetic run in fifty ended in another state."}, "notes": ["A learned potential took the relaxation's first steps, and DFT finished it. No distortion of lower symmetry was looked for, except any that an order of spins or orbitals brings, so the crystal may be unstable against one.", "The values with spin–orbit coupling rest on a further run, with no atom moved. All the others leave it out.", "The hull is built from a list of measured and predicted phases of these elements, in the same method. Most of those were relaxed by a learned potential and then loosely by DFT, which in a few left the potential's cell as it was.", "In our tests the cohesive energies of 22 transition metals missed by 0.4 eV per atom on average, and a compound carries its elements' errors in proportion.", "The states at the Fermi level are averaged over about 0.1 eV.", "A label such as Pd1 counts that element's sites, in the structure's order.", "The formation energy is relative to hcp Sc (ferromagnetic in r²SCAN, unlike the real metal; the moments lower that metal by about 40 meV per Sc atom), fcc Pd (ferromagnetic in r²SCAN, unlike the real metal; the moments lower that metal by about 10 meV per Pd atom) and grey Sn.", "Our list of phases has no other structure of this formula, so none was compared.", "r²SCAN puts grey tin, the reference for Sn, about 0.1 eV per atom too far below white tin, the metal (against the real difference in Mehl et al., arXiv:2010.07168). So a metal's formation energy can be about 0.1 eV too high for each Sn atom, as our fit to measured intermetallics also finds, with a wide scatter. That changes its energy above the hull only where elemental Sn is a competing phase."], "values": {"formation_energy_eV_per_atom": -0.717, "energy_above_hull_meV_per_atom": 12, "cohesive_energy_eV_per_atom": 4.47, "band_gap_eV": 0.0, "states_at_fermi_level_per_eV_per_atom": 0.33, "unenhanced_sommerfeld_coefficient_mJ_per_K2_per_mol_of_atoms": 0.77, "density_g_per_cm3": 8.11, "volume_Å3_per_atom": 20.28, "magnetic_order": "none", "formation_energy_with_spin_orbit_eV_per_atom": -0.712, "band_gap_with_spin_orbit_eV": 0.0, "states_at_fermi_level_with_spin_orbit_per_eV_per_atom": 0.33, "dimensions_of_bonding": 3, "is_polar": false, "nearest_neighbours_Å": {"Pd–Sn": 2.77, "Sc–Pd": 2.77}, "neighbours": {"Sc": "6 Pd (4 at 2.77 and 2 at 2.90 Å) and 6 Sn (1 at 3.09, 1 at 3.20 and 4 at 3.28 Å)", "Pd1": "2 Sc at 2.77 Å, 6 Sn (2 at 2.77, 2 at 2.79 and 2 at 2.85 Å) and 1 Pd at 3.19 Å", "Pd2": "4 Sn (2 at 2.77 and 2 at 2.83 Å), 4 Sc (2 at 2.77 and 2 at 2.90 Å) and 1 Pd at 3.19 Å", "Sn1": "4 Pd (2 at 2.79 and 2 at 2.85 Å), 1 Sc at 3.09 Å and 5 Sn (1 at 3.11 and 4 at 3.28 Å)", "Sn2": "6 Pd (4 at 2.77 and 2 at 2.83 Å), 1 Sn at 3.11 Å and 5 Sc (1 at 3.20 and 4 at 3.28 Å)"}, "lowest_mixture_of_other_formulas": [{"formula": "ScPdSn", "space_group": "P-62c", "share_of_atoms": 0.6, "formation_energy_eV_per_atom": -0.879, "structure_is_from": "the Materials Project"}, {"formula": "PdSn", "space_group": "Pnma", "share_of_atoms": 0.4, "formation_energy_eV_per_atom": -0.503, "structure_is_from": "the Materials Project"}], "energy_above_that_mixture_meV_per_atom": 12}, "structure": {"origin_choice": 2, "cell": {"a": 4.6, "b": 4.686, "c": 9.406}, "sites": [["Sc", "2a", 0.25, 0.25, 0.1736], ["Pd", "2b", 0.25, 0.75, 0.3307], ["Pd", "2b", 0.25, 0.75, 0.9914], ["Sn", "2a", 0.25, 0.25, 0.5023], ["Sn", "2a", 0.25, 0.25, 0.8334]], "relaxed_in": "r²SCAN", "before_relaxation": {"source": "a calculated one from the Alexandria database", "space_group": "Pmmn", "origin_choice": 2, "cell": {"a": 4.647, "b": 4.715, "c": 9.458}, "sites": [["Sc", "2a", 0.25, 0.25, 0.1727], ["Pd", "2b", 0.25, 0.75, 0.3305], ["Pd", "2b", 0.25, 0.75, 0.9917], ["Sn", "2a", 0.25, 0.25, 0.5012], ["Sn", "2a", 0.25, 0.25, 0.8332]]}}, "notes_on_the_results": {"notes": ["The relaxed crystal is itself among the listed phases, one from Alexandria.", "No lower state came from starting with parallel or opposed spins."]}, "run_times": {"relaxation_and_ground_state": ["The learned potential PET-MAD, first guess at the structure, which DFT may not use (10 atoms): 11 s on 4 vCPUs (Intel Xeon).", "r²SCAN single point, 10 runs (10 atoms): from 11 s (180 k-points, light settings) to 31 s (180 k-points, spin-polarised, light settings) on 4 vCPUs (AMD EPYC), summing to 2.9 min.", "r²SCAN single point, 4 runs (20 atoms, spin-polarised, light settings): from 13 s (80 k-points) to 23 s (90 k-points) on 16 vCPUs (AMD EPYC), summing to 78 s.", "r²SCAN relaxation, 2 runs (10 atoms): 16 s (448 k-points, 4 steps) and 17 s (196 k-points, 7 steps) on 16 vCPUs (AMD EPYC).", "r²SCAN single point with band energies (10 atoms, 216 k-points, bands at 203 k-points): 16 s on 16 vCPUs (AMD EPYC).", "r²SCAN single point with density of states (10 atoms, 108 k-points, 864-point k-mesh for the density of states): 12 s on 16 vCPUs (AMD EPYC).", "r²SCAN+SOC single point with density of states (10 atoms, 108 k-points, 864-point k-mesh for the density of states): 36 s on 16 vCPUs (AMD EPYC).", "Together these used 59 vCPU-minutes."]}}